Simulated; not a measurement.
{"formula": "Co(C2H8N2)(C2O4)", "space_group": "P-1", "property": "effective masses", "method": {"name": "r²SCAN+rVV10 without spin–orbit coupling or phonons, as the bare bands' conductivity masses, averaged over each edge's carriers at 300 K", "program": "The DFT code and BoltzTraP2 26.3.1", "known_error": "We have no test on magnets or on bands as narrow as its electrons' and holes', whose masses depend strongly on the functional, and whose real carriers often hop as small polarons."}, "notes": ["A carrier's mass is the harmonic mean over directions.", "The distance to the next band is the least at one k-point, among the states within 0.1 eV of the edge.", "The moments are held in their order, which a real crystal may have lost at 300 K. Another order, even of nearly the same energy, can halve or double a heavy mass.", "Values are capped at 50 mₑ. A heavier mass is only rough, and the interpolation's noise can make it far too light.", "The remaining notes are on the crystal's structure and ground state.", "Without a U, the gap in r²SCAN+rVV10 of a compound with moments on an open d shell can be several times too narrow.", "r²SCAN+rVV10 can choose the wrong magnetic order, or give one to a crystal that really has none."], "caution": "Some of these results are doubtful; see the notes after them.", "values": {"electron_mass_mₑ": "over 50", "electron_masses_by_direction_mₑ": {"at 13° from [110]": "over 50", "at 3° from c": "over 50", "at 5° from [1−10]": "over 50"}, "electron_mass_within_layers_mₑ": "over 50", "electron_density_of_states_mass_mₑ": 31, "effective_density_of_conduction_states_at_300_K_per_cm3": 4.2e+21, "distance_to_the_next_conduction_band_of_its_spin_eV": 0.08, "hole_mass_mₑ": 38, "hole_masses_by_direction_mₑ": {"at 4° from [1−11]": 19, "at 24° from [111]": 40, "at 4° from [10−1]": "over 50"}, "hole_mass_within_layers_mₑ": 26, "hole_density_of_states_mass_mₑ": 24, "effective_density_of_valence_states_at_300_K_per_cm3": 3e+21, "distance_to_the_next_valence_band_of_its_spin_eV": 0.03}, "structure": {"cell": {"a": 5.409, "b": 5.468, "c": 5.745, "alpha": 105.33, "beta": 94.31, "gamma": 101.52}, "sites": [["N", "2i", 0.3023, 0.1369, 0.2997], ["H", "2i", 0.2245, 0.8592, 0.4902], ["H", "2i", 0.2514, 0.2725, 0.4353], ["H", "2i", 0.4218, 0.7884, 0.2599], ["H", "2i", 0.4575, 0.2323, 0.2418], ["Co", "1a", 0, 0, 0], ["C", "2i", 0.0974, 0.493, 0.9083], ["C", "2i", 0.3817, 0.9427, 0.4061], ["O", "2i", 0.1632, 0.6895, 0.8332], ["O", "2i", 0.1752, 0.2869, 0.847]], "relaxed_in": "r²SCAN+rVV10", "starting_structure": "a measured one from the Crystallography Open Database"}, "ground_state": {"method": "r²SCAN+rVV10", "program": "dft", "energy_above_hull_meV_per_atom": 104, "magnetic_order": "antiferromagnetic"}, "notes_on_the_results": {"notes": ["Electrons: 400 mₑ at 13° from [110], 1100 at 3° from c and 2600 at 5° from [1−10], with a harmonic mean of 780. Within the layers the mass runs from 450 mₑ at 17° from [111] to 1700 at 3° from [1−11], with a harmonic mean of 720. Their density-of-states mass, with all bands and valleys, is 30.6 mₑ. At the edge's own wavevector, the next band of its spin lies 0.43 eV higher. Among the states within 0.1 eV of the edge, that vertical distance falls to about 0.08 eV.", "Holes: 19.4 mₑ at 4° from [1−11], 39.5 at 24° from [111] and 620 at 4° from [10−1], with a harmonic mean of 38.2. Within the layers the mass runs from 19.4 mₑ at 4° from [1−11] to 39.5 at 24° from [111], with a harmonic mean of 26.0. Their density-of-states mass, with all bands and valleys, is 24.1 mₑ. At the edge's own wavevector, the next band of its spin lies 0.05 eV lower. Among the states within 0.1 eV of the edge, that vertical distance falls to about 0.03 eV.", "HSE06 puts a band edge in another valley, so the masses may differ from these.", "The gap of these bands, 1.85 eV, is well under HSE06's, 3.73, but HSE06 can overstate the gaps of such compounds, so either may be the nearer.", "The magnetic cell is twice as large as the crystal's primitive cell. That folds the bands, so the next band can be the same one, brought from another wavevector.", "The remaining notes are on the crystal's structure and ground state.", "The crystal's relaxation began in space group C2/m with 19 atoms in the primitive cell, and didn't keep that symmetry."]}, "run_times": {"this_property": ["r²SCAN+rVV10 single point with band energies, 5 runs (38 atoms, 140 k-points, spin-polarised): from 48 s (bands at 7 k-points) to 1.8 min (bands at 299 k-points) on 16 vCPUs (AMD EPYC), summing to 6.5 min.", "BoltzTraP2, band interpolation and Boltzmann transport (38 atoms, 12 bands, 355 irreducible k-points): 7 s on 4 vCPUs (Intel Xeon).", "Together these used 1.7 vCPU-hours."]}}